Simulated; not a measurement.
{"formula": "P2N6H10S", "space_group": "P2_1/c", "property": "doping limits", "method": {"name": "r²SCAN+rVV10 supercells of the charged native defects, at one k-point, corrected for their size, and set against HSE06's band edges", "program": "VASP 6.6.1, with our DFT code for the band edges and the permittivity, and pydefect 0.10.1 for the correction", "known_error": "Where two crystals' limits differed by 0.75 eV or more, the one with the lower value had reached the higher measured carrier density in 26 of 26 p-type pairs, mostly against three oxides, and 36 of 47 n-type ones, and in wide gaps the limits can be too hopeful by 0.7 eV or more."}, "notes": ["A limit is the Fermi level at which the first of these native defects costs nothing, and says nothing of whether a dopant dissolves or is shallow.", "The remaining notes are on the crystal's structure and ground state.", "In a crystal of molecules, the gap in r²SCAN+rVV10 was typically 35 to 45% narrower than by G₀W₀ in our tests."], "caution": "Some of these results are doubtful; see the notes after them.", "structure": {"cell": {"a": 9.954, "b": 7.555, "c": 9.862, "beta": 107.38}, "sites": [["P", "4e", 0.1345, 0.0851, 0.2152], ["P", "4e", 0.3074, 0.6985, 0.6583], ["N", "4e", 0.0125, 0.5631, 0.2424], ["N", "4e", 0.0803, 0.2203, 0.0761], ["N", "4e", 0.1689, 0.6159, 0.6813], ["N", "4e", 0.2995, 0.5895, 0.1267], ["N", "4e", 0.339, 0.6026, 0.523], ["N", "4e", 0.4389, 0.6881, 0.8076], ["H", "4e", -0.0053, 0.1758, -0.0031], ["H", "4e", 0.0186, 0.0389, 0.6769], ["H", "4e", 0.0581, 0.6766, 0.2208], ["H", "4e", 0.1569, 0.242, 0.5329], ["H", "4e", 0.2691, 0.542, 0.0261], ["H", "4e", 0.263, 0.5242, 0.4601], ["H", "4e", 0.2971, 0.4998, 0.2027], ["H", "4e", 0.3993, 0.6631, 0.4693], ["H", "4e", 0.4516, 0.5649, 0.8517], ["H", "4e", 0.4687, 0.2347, 0.7032], ["S", "4e", 0.2975, 0.2078, 0.3538]], "relaxed_in": "r²SCAN+rVV10", "starting_structure": "a calculated one from the Materials Project"}, "values": {"host_band_gap_eV": 5.65, "p_type_limit_above_valence_band_eV": null, "n_type_limit_below_conduction_band_eV": 1.84, "growth_for_these_limits": "the one that needs the least gas"}, "ground_state": {"method": "r²SCAN+rVV10", "program": "our DFT code", "energy_above_hull_meV_per_atom": 0, "magnetic_order": "none"}, "notes_on_the_results": {"notes": ["The limits are from vacancies of P, N, H and S; interstitial P, N, H and S; the antisites N on H, S on N, S on H, S on P, H on N, H on S, P on H, N on S, H on P and P on S. Of the sites of N and H, only three each were calculated. Net charges are in brackets, with any spin. With its electrons paired, each is taken at its usual charges, or, if it has none, at growing charges of both signs, up to one that is too great for it, and beyond 4 only as far as its ions' full charges lead. Unpaired electrons are tried where one of those states has a level for them. A listed state needn't be the defect's stable one anywhere in the gap, and at a high charge may include carriers that the host traps beside it. The supercell has 152 atoms, and its images lie 11.7 Å apart. There, at one mean-value k-point, away from Γ, VASP relaxed 110 defect structures with PBEsol, and then, with r²SCAN+rVV10, each defect's best at each charge that it held. A relaxation stops, often at its first step in the second functional, once it is predicted to gain under 4 meV more in the first or 8 meV in the second, and that gain is counted. One that runs out of steps may have up to 50 meV left. The size correction (after Kumagai and Oba) uses a static permittivity of 4.4 to 6.3 by axis.", "Aligned by the mean electrostatic potential, HSE06's valence-band top lies 0.50 eV below r²SCAN+rVV10's, and its conduction-band bottom 0.39 eV above r²SCAN+rVV10's, whose gap is 4.76 eV with the supercell's settings. The chemical potentials are bounded by the crystal's competing phases, calculated in our DFT code with r²SCAN+rVV10 at 0 K, and by H₂ and N₂ at 1000 K and 1 bar, with free energies from CODATA and the NIST-JANAF tables. Any lower form of its own formula is ignored.", "p-type limit: not settled, since the atoms didn't settle around one form of the N vacancy (+), one form of interstitial H (+), one form of S on N (+) and one form of H on N (2+), which might pin first. The structures that did settle put it at 1.40 eV or more, counted from the valence-band top into the gap. With the Fermi level at that value, H on S (+) costs nothing. This is with chemical potentials, counted from the elements at 0 K, of 0.00 eV for P, −1.01 eV for N, −0.16 eV for H and −0.88 eV for S, in equilibrium with elemental P, solid P₃N₉H₁₂ from the Materials Project, solid PN₃H₆S from the Materials Project and solid (NH₄)₂S from OQMD. By these energies the crystal can't form from H₂ and N₂ at 1000 K and 1 bar (−0.71 eV for H and −1.03 eV for N), so the growth that needs the least of those gases is taken, whether or not it is the best. For p-type doping it is usually the worst. The limit depends on how stable solid (NH₄)₂S really is, for which only a predicted structure was used.", "In that growth, with the Fermi level at the valence-band top, the formation energies, in the order in which the donors would pin it, are −1.40 eV for H on S (+), −0.99 eV for interstitial H (+), −0.50 eV for the N vacancy (+), −0.39 eV for H on N (2+), −0.12 eV for S on N (+), 0.27 eV for H on N (+, spin 1/2), 1.67 eV for S on H (2+, spin 1/2), 1.30 eV for S on H (+), 3.87 eV for interstitial N (2+, spin 1/2), 3.15 eV for S on P (+) and 3.47 eV for interstitial N (+). Where a defect costs more at a greater charge, by these energies it never takes that charge with the Fermi level in the gap. For the S vacancy (2+), a lower form of interstitial N (+), interstitial P (3+), N on H (2+), S on H (3+) and P on H (4+) there is only a rough estimate from PBEsol, by which each would pin the Fermi level later. H on S (+) has 1 P at 1.42 Å, where S had 1 P at 2.01 Å, and lies 0.7 Å off the site.", "n-type limit: 1.84 eV, counted from the conduction-band bottom into the gap. With the Fermi level there, the H vacancy (−) costs nothing. This is in the same growth. The limit depends on how stable solid (NH₄)₂S really is, for which only a predicted structure was used.", "In that growth, with the Fermi level at the conduction-band bottom, the formation energies, in the order in which the acceptors would pin it, are −1.84 eV for the H vacancy (−), −1.44 eV for P on S (−), −0.94 eV for interstitial H (−), −0.75 eV for the N vacancy (−), −1.25 eV for interstitial S (2−), −0.25 eV for interstitial N (−) and −0.21 eV for S on H (−). For the N vacancy (3−), the S vacancy (2−), the P vacancy (5−), interstitial N (3−), a lower form of interstitial S (2−), interstitial S (−), N on S (−), N on H (2−), N on H (4−), S on H (3−) and H on P (4−) there is only a rough estimate from PBEsol, by which each would pin the Fermi level later. Around the H vacancy (−), its nearest N (at first 1.02 Å away) moves about 0.05 Å outwards.", "HSE06 often falls short in a gap this wide. DD-RSH-CAM, a hybrid whose exact exchange follows the crystal's screening in r²SCAN, puts the band edges 7.3 eV apart, by our DFT code and without spin–orbit coupling. With its edges in place of HSE06's, the same defects would give an n-type limit of 2.46 eV. In our tests on four oxides and nitrides, published n-type limits lay within about 0.2 eV of DD-RSH-CAM's, and three p-type ones between the two hybrids'.", "The N vacancy (3+), the N vacancy (2+), interstitial N (3+), interstitial P (5+), interstitial P (4+), N on H (4+) and N on H (3+) are left out, since each doesn't hold that charge here, and takes electrons from the valence band or from distant atoms. Whether a defect holds a charge was tested only in PBEsol or r²SCAN, so a state that is left out might be held with the Fermi level between r²SCAN's band edge and HSE06's."]}, "run_times": {"this_property": ["Our DFT code, r²SCAN single point, 2 runs (76 atoms): 9 s (18 k-points) and 29 s (60 k-points) on 16 vCPUs (Intel Xeon).", "Our DFT code, r²SCAN single point with band energies, 3 runs (76 atoms): from 8 s (18 k-points, bands at 5 k-points) to 42 s (18 k-points, bands at 68 k-points) on 16 vCPUs, summing to 73 s.", "Our DFT code, HSE06 single point (76 atoms, 8 k-points): 89 s on 32 vCPUs (Intel Xeon).", "Our DFT code, r²SCAN DFPT Γ-point phonons, permittivity and Born charges with their ground state (76 atoms, 18 k-points, further k-points of its own for the field's response): 4.8 min on 16 vCPUs (Intel Xeon).", "pydefect, finite-size charge corrections, 144 runs: 2 to 4 s each on 4 vCPUs, summing to 5.2 min.", "Our DFT code, r²SCAN DFPT permittivity and Born charges with their ground state (76 atoms, 18 k-points, further k-points of its own for the field's response): 58 s on 16 vCPUs (Intel Xeon).", "Our DFT code, RPA@r²SCAN dielectric matrix at one q-point with its ground state (76 atoms, 1 k-point, 2,953 empty bands, 100 eV screening cutoff): 2.7 min on 16 vCPUs (Intel Xeon).", "Our DFT code, DD-RSH-CAM single point (76 atoms, 8 k-points): 2.1 min on 32 vCPUs (Intel Xeon).", "Its runs, timed or not, include those on the perfect crystal, and any on an element, but not those behind its hull of competing phases."]}}